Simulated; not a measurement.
{"formula": "CuF", "space_group": "F-43m", "property": "relaxed structure and ground state", "method": {"name": "r²SCAN+D3", "program": "dft", "in_general": "The crystal is relaxed with density functional theory in a plane-wave PAW code, using r²SCAN+D3, with spin. That is r²SCAN, a meta-GGA functional, with the D3(BJ) correction for dispersion forces. DFT starts from a learned potential's guess (PET-MAD or PET-OMat) where that lies near the starting structure, and from the starting structure too where the guess goes far. A few collinear magnetic orders are tried wherever a moment survives, and the relaxation keeps the starting symmetry unless such an order lowers it. All this is at 0 K, for perfectly ordered crystals, without zero-point energy, spin–orbit coupling or a Hubbard U. D3 adds an attraction between pairs of atoms, whose strength goes by their elements and their numbers of neighbours. It is used with Becke–Johnson damping and without its three-body term. D4 has one, but its pair terms differ too, since they depend on charges and have other fitted numbers. In the binding between layers, chains or molecules, that difference outweighed the triples in about half of 38 crystals that we compared. For some elements the pairs' strength can change abruptly with the number of neighbours, which put steps of up to 75 meV per atom in the energies of their measured crystals as we scaled the cells. Such steps turned up with Cr, Mn, Fe, Co, Ni, Ge, Mo, Tc, Ru, Pd, In, Sn, W, Re, Tl and Pb, though seldom with some of them.", "caveats": ["This zinc-blende CuF rests on an early report, and its existence is doubted."]}, "structure": {"cell": {"a": 4.757}, "sites": [["Cu", "4a", 0, 0, 0], ["F", "4c", 0.25, 0.25, 0.25]], "relaxed_in": "r²SCAN+D3", "starting_structure": "a calculated one from the Materials Project", "before_relaxation": {"space_group": "F-43m", "cell": {"a": 4.847}, "sites": [["Cu", "4a", 0, 0, 0], ["F", "4c", 0.25, 0.25, 0.25]]}}, "values": {"volume_Å3_per_atom": 13.46, "density_g_per_cm3": 5.09, "formation_energy_eV_per_atom": -0.877, "band_gap_eV": 0.0, "magnetic_order": "none"}, "notes_on_the_results": {"notes": ["Relaxed CuF: space group F-43m, 2 atoms in the primitive cell, 13.46 Å³ per atom, 5.09 g/cm³", "Neighbours: Cu has 4 F at 2.06 Å [CuF₄ tetrahedron]. F has 4 Cu at 2.06 Å. The shortest Cu–Cu distance is 3.36 Å.", "Formation energy: −0.877 eV per atom, from fcc Cu (space group Fm-3m) and F₂ molecules.", "Magnetism: no moments. No lower state came from starting with parallel or opposed spins. The first, coarse run had moments, which died in the relaxation.", "Band gap (r²SCAN+D3): none, so it is a metal. The density of states at the Fermi level, averaged over about 0.1 eV, is 0.66 per eV per atom."]}, "run_times": {"this_calculation": ["The learned potential PET-MAD, first guess at the structure, which DFT may not use (2 atoms): 13 s on 4 vCPUs (Intel Xeon).", "r²SCAN+D3 single point, 7 runs: from 1 s (2 atoms, 9×9×9 k-mesh, light settings) to 21 s (4 atoms, 432 k-points, spin-polarised, light settings) on 4 vCPUs, summing to 38 s.", "r²SCAN+D3 relaxation, 2 runs (2 atoms): 13 s (20×20×20 k-mesh, 2 steps) and 77 s (15×15×15 k-mesh, spin-polarised, 4 steps) on 4 vCPUs (Intel Xeon).", "r²SCAN+D3 single point with band energies (2 atoms, 12×12×12 k-mesh, bands at 256 k-points): 7 s on 4 vCPUs (Intel Xeon).", "s-dftd3, D3 dispersion energies at several volumes (2 atoms): 1 s on 4 vCPUs (Intel Xeon).", "Together these used 9.9 vCPU-minutes."]}}